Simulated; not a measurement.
{"formula": "Mn2Al3Si3O11(OH)3", "space_group": "P2_1/m", "property": "relaxed structure and ground state", "method": {"name": "B3LYP", "program": "dft", "in_general": "The crystal is relaxed with density functional theory in a plane-wave PAW code, using B3LYP, a hybrid functional that was fitted to molecules, with a fifth of exact exchange, with spin. DFT starts from a learned potential's guess (PET-MAD or PET-OMat) where that lies near the starting structure, and from the starting structure too where the guess goes far. A few collinear magnetic orders are tried wherever a moment survives, and the relaxation keeps the starting symmetry unless such an order lowers it. All this is at 0 K, for perfectly ordered crystals, without zero-point energy, spin–orbit coupling, a Hubbard U or long-range dispersion forces. Here r²SCAN relaxes each crystal first and searches its magnetic orders. B3LYP then relaxes it again on a coarser k-mesh, and its energy is corrected to the usual mesh by the change that r²SCAN shows between the two. In HSE06, where we tested it, that leaves an error of about 2 meV per atom in an insulator, and up to 20 in a metal. Where both functionals give a crystal no moments and a gap of over 0.15 eV, and r²SCAN shows that the coarser mesh displaces its structure, that is corrected in the same way.", "caveats": ["This is ideal sursassite. The mineral also holds some Ca, Mg and Fe."]}, "values": {"volume_Å3_per_atom": 9.33, "density_g_per_cm3": 3.57, "formation_energy_eV_per_atom": -2.624, "band_gap_eV": 5.42, "least_direct_gap_eV": 5.42, "magnetic_order": "antiferromagnetic", "net_spin_moment_μB_per_formula_unit": 0.0, "largest_atomic_spin_moment_μB": 4.29}, "structure": {"cell": {"a": 8.738, "b": 5.794, "c": 9.778, "beta": 109.46}, "sites": [["Mn", "2e", 0.2513, 0.25, 0.3257], ["Mn", "2e", 0.3323, 0.25, 0.6899], ["Al", "2a", 0, 0, 0], ["Al", "2b", 0.5, 0, 0], ["Al", "2c", 0, 0, 0.5], ["H", "2e", 0.0518, 0.25, 0.7278], ["H", "2e", 0.2042, 0.25, 0.9666], ["H", "2e", 0.4499, 0.25, 0.174], ["Si", "2e", 0.6587, 0.25, 0.4894], ["Si", "2e", 0.7059, 0.25, 0.8058], ["Si", "2e", 0.8082, 0.25, 0.1937], ["O", "2e", 0.0603, 0.25, 0.6297], ["O", "2e", 0.0861, 0.25, 0.9249], ["O", "2e", 0.4154, 0.25, 0.0668], ["O", "2e", 0.4965, 0.25, 0.353], ["O", "2e", 0.5696, 0.25, 0.8899], ["O", "2e", 0.5951, 0.25, 0.6324], ["O", "2e", 0.9148, 0.25, 0.0846], ["O", "2e", 0.9472, 0.25, 0.3605], ["O", "4f", 0.1866, 0.5177, 0.1663], ["O", "4f", 0.2272, 0.5143, 0.4993], ["O", "4f", 0.3076, 0.5238, 0.8342]], "relaxed_in": "B3LYP", "starting_structure": "a measured one from the Crystallography Open Database", "before_relaxation": {"space_group": "P2_1/m", "cell": {"a": 8.709, "b": 5.794, "c": 9.779, "beta": 108.95}, "sites": [["Mn", "2e", 0.2283, 0.25, 0.3252], ["Mn", "2e", 0.33, 0.25, 0.6869], ["Al", "2a", 0, 0, 0], ["Al", "2b", 0.5, 0, 0], ["Al", "2c", 0, 0, 0.5], ["H", "2e", 0.06, 0.25, 0.731], ["H", "2e", 0.2068, 0.25, 0.966], ["H", "2e", 0.44, 0.25, 0.176], ["Si", "2e", 0.6545, 0.25, 0.4941], ["Si", "2e", 0.7065, 0.25, 0.8067], ["Si", "2e", 0.8072, 0.25, 0.1917], ["O", "2e", 0.0627, 0.25, 0.631], ["O", "2e", 0.0879, 0.25, 0.9272], ["O", "2e", 0.4152, 0.25, 0.0706], ["O", "2e", 0.4888, 0.25, 0.3565], ["O", "2e", 0.5714, 0.25, 0.8935], ["O", "2e", 0.5893, 0.25, 0.6366], ["O", "2e", 0.9141, 0.25, 0.0807], ["O", "2e", 0.9487, 0.25, 0.3515], ["O", "4f", 0.1858, 0.5177, 0.1668], ["O", "4f", 0.2399, 0.5132, 0.4995], ["O", "4f", 0.3093, 0.5246, 0.837]]}}, "measured": ["The calculation began from the structure of COD 9013690 (Nagashima et al., American Mineralogist, 2009, doi:10.2138/am.2009.3223)."], "notes_on_the_results": {"notes": ["Relaxed Mn₂Al₃Si₃O₁₁(OH)₃: space group P2_1/m, 50 atoms in the primitive cell, 9.33 Å³ per atom, 3.57 g/cm³", "Neighbours: Mn1 has 6 O (5 at 2.07 to 2.35 and 1 at 2.79 Å) [3 more O at 3.10 to 3.16 Å]. Mn2 has 7 O at 2.18 to 2.54 Å. Al1 and Al2 have 6 O at 1.84 to 2.02 Å [AlO₆ octahedron, angles 82 to 98°]. Al3 has 6 O (2 at 1.88, 2 at 1.94 and 2 at 1.99 Å) [AlO₆ octahedron, angles 81 to 99°]. H1 and H2 have 1 O at 0.97 to 0.99 Å, and face 1 O at 1.78 to 1.85 Å (O–H···O 167 to 172°). H3 has 1 O at 0.99 Å, and faces 1 O at 1.66 Å (O–H···O 177°). Si1, Si2 and Si3 have 4 O at 1.59 to 1.68 Å [SiO₄ tetrahedron, angles 104 to 114°]. O1 has 1 H at 0.99 Å, 2 Al at 1.88 Å (Al–O–Al 101°) and 1 Mn at 2.25 Å. O2 and O3 have 1 H at 0.97 to 0.99 Å and 2 Al at 1.84 to 1.89 Å (Al–O–Al 100 to 104°). O4 has 1 Si at 1.59 Å and 1 Mn at 2.07 Å (Si–O–Mn 135°). O5 has 1 Si at 1.66 Å, 2 Al at 2.02 Å and 1 Mn at 2.33 Å. O6 has 2 Si at 1.65 and 1.67 Å (128° apart) and 1 Mn at 2.54 Å. O7 has 1 Si at 1.63 Å and 2 Al at 1.94 Å. O8 has 1 Si at 1.68 Å, 2 Al at 1.94 Å and 1 Mn at 2.79 Å. O9 and O11 have 1 Si at 1.61 to 1.62 Å, 1 Al at 1.88 to 1.91 Å (Si–O–Al 119 to 122°) and 1 Mn at 2.14 to 2.18 Å. O10 has 1 Si at 1.67 Å, 1 Al at 1.99 Å (Si–O–Al 127°) and 2 Mn at 2.35 Å. The shortest Al–Al distance is 2.90 Å, Si–Si 2.98 Å, Al–Si 3.01 Å, Mn–Si 3.08 Å, Mn–Al 3.22 Å and Mn–Mn 3.39 Å.", "Formation energy: −2.624 eV per atom, from antiferromagnetic δ-Mn (space group Im-3m, not its usual form), fcc Al (space group Fm-3m), H₂ molecules, Si (space group Fd-3m) and O₂ molecules.", "Magnetism: antiferromagnetic, with no net moment. Spins are opposed in all of the Mn1–Mn2 pairs at 3.39 Å and in none at 4.69 Å. The spins form alternating (001) layers, 3.4 to 5.9 Å apart. The moments within atomic spheres, whose radii are about 0.4 of each atom's shortest bond and so grow with it, are Mn1 ±4.16, Mn2 ±4.29, O4 ±0.04, O9 ±0.03, O11 ±0.03 μB. r²SCAN searched the magnetic orders from six collinear starts, and its best with opposed spins was then relaxed in B3LYP, as were parallel spins. In B3LYP it lies 3.6 meV per Mn below them. In r²SCAN itself, the best order with opposed spins lies 4.4 meV per Mn below parallel spins.", "r²SCAN had relaxed the crystal to 9.09 Å³ per atom.", "Band gap (B3LYP): 5.42 eV, direct, at Γ. The valence bands are as high at the zone-boundary point k = (0.5, 0, 0), to within 0.01 eV. On this structure r²SCAN's gap is 3.60 eV, and direct. Here k is in the reciprocal axes of the conventional cell."]}, "run_times": {"this_calculation": ["The learned potential PET-OMat, first guess at the structure, which DFT may not use (50 atoms): 17 s on 4 vCPUs (AMD EPYC).", "r²SCAN single point, 12 runs (50 atoms, spin-polarised): from 7 s (18 k-points, light settings) to 71 s (96 k-points) on 16 vCPUs, summing to 5.5 min.", "r²SCAN single point, 2 runs (50 atoms, 8 k-points, spin-polarised): 38 to 50 s each on 4 vCPUs (Intel Xeon).", "r²SCAN relaxation (50 atoms, 24 k-points, spin-polarised, 5 steps): 24 s on 16 vCPUs (AMD EPYC).", "B3LYP single point, 2 runs (50 atoms, 8 k-points, spin-polarised): 70 s to 4.4 min each on 16 vCPUs (Intel Xeon).", "PBEsol+U single point, 2 runs (50 atoms, 9 k-points, spin-polarised): 33 to 43 s each on 4 vCPUs (Intel Xeon).", "B3LYP single point, 2 runs (50 atoms, 8 k-points, spin-polarised): 5.1 to 7.6 min each on 16 vCPUs (Intel Xeon).", "B3LYP relaxation, 2 runs (50 atoms, 8 k-points, spin-polarised): 5.0 min (7 steps) and 8.0 min (6 steps) on 16 vCPUs (Intel Xeon).", "r²SCAN single point with band energies, 2 runs (50 atoms, 96 k-points, spin-polarised): 88 s (bands at 20 k-points) and 90 s (bands at 61 k-points) on 16 vCPUs.", "B3LYP single point with band energies (50 atoms, 12 k-points, bands at 3 k-points, spin-polarised): 62 s on 16 vCPUs (AMD EPYC).", "Together these used 11 vCPU-hours."]}}